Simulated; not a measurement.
{"formula": "Y3Al2Ge4", "space_group": "C2/m", "property": "relaxed structure and formation energy", "method": {"name": "r²SCAN", "program": "dft", "known_error": "On alloys and other crystals with few anions or none in our tests, it missed measured formation enthalpies by 0.05 eV per atom and volumes by 1.5% on average. Its competing phases and elements may have used one too. Put on one zero, their energies agreed within 0.13 meV per atom in nine of ten, but about one magnetic run in fifty ended in another state."}, "notes": ["A learned potential took the relaxation's first steps, and DFT finished it. No distortion of lower symmetry was looked for, except any that an order of spins or orbitals brings, so the crystal may be unstable against one.", "The hull is built from a list of measured and predicted phases of these elements, in the same method. Most of those were relaxed by a learned potential and then loosely by DFT, which in a few left the potential's cell as it was.", "In our tests the cohesive energies of 22 transition metals missed by 0.4 eV per atom on average, and a compound carries its elements' errors in proportion.", "The states at the Fermi level are averaged over about 0.1 eV.", "A label such as Y1 counts that element's sites, in the structure's order.", "The formation energy is relative to hcp Y (ferromagnetic in r²SCAN, unlike the real metal; the moments lower that metal by about 40 meV per Y atom), fcc Al and diamond Ge.", "Our list of phases has no other structure of this formula, so none was compared."], "values": {"formation_energy_eV_per_atom": -0.731, "energy_above_hull_meV_per_atom": 0, "cohesive_energy_eV_per_atom": 4.63, "band_gap_eV": 0.0, "states_at_fermi_level_per_eV_per_atom": 0.37, "unenhanced_sommerfeld_coefficient_mJ_per_K2_per_mol_of_atoms": 0.86, "density_g_per_cm3": 5.22, "volume_Å3_per_atom": 21.61, "magnetic_order": "none", "dimensions_of_bonding": 3, "is_polar": false, "nearest_neighbours_Å": {"Al–Ge": 2.56, "Y–Ge": 2.92}, "neighbours": {"Y1": "6 Ge (4 at 2.92 and 2 at 2.95 Å), 4 Al at 3.36 Å and 2 Y at 3.64 Å", "Y2": "7 Ge at 3.00 to 3.20 Å, 3 Al (1 at 3.28 and 2 at 3.29 Å) and 1 Y at 3.64 Å", "Al": "4 Ge (2 at 2.56, 1 at 2.58 and 1 at 2.61 Å), 2 Al at 3.08 Å and 5 Y (1 at 3.28, 2 at 3.29 and 2 at 3.36 Å)", "Ge1": "3 Al (2 at 2.56 and 1 at 2.61 Å) and 4 Y (1 at 2.95, 1 at 3.01 and 2 at 3.03 Å)", "Ge2": "1 Al at 2.58 Å, 1 Ge at 2.59 Å (Al–Ge–Ge 112°) and 6 Y (2 at 2.92, 2 at 3.00 and 2 at 3.20 Å)"}, "lowest_mixture_of_other_formulas": [{"formula": "YAlGe", "space_group": "Cmcm", "share_of_atoms": 0.444, "formation_energy_eV_per_atom": -0.724, "structure_is_from": "the Materials Project"}, {"formula": "Y2Ge3", "space_group": "Fmmm", "share_of_atoms": 0.37, "formation_energy_eV_per_atom": -0.826, "structure_is_from": "our own calculations"}, {"formula": "YAl2Ge2", "space_group": "P-3m1", "share_of_atoms": 0.185, "formation_energy_eV_per_atom": -0.485, "structure_is_from": "the Materials Project"}], "energy_above_that_mixture_meV_per_atom": -13}, "structure": {"cell": {"a": 15.077, "b": 4.146, "c": 6.717, "beta": 112.08}, "sites": [["Y", "2a", 0, 0, 0], ["Y", "4i", 0.1351, 0, 0.578], ["Al", "4i", 0.3283, 0, 0.0193], ["Ge", "4i", 0.2104, 0, 0.2221], ["Ge", "4i", 0.5002, 0, 0.693]], "relaxed_in": "r²SCAN", "before_relaxation": {"source": "a calculated one from the Alexandria database", "space_group": "C2/m", "cell": {"a": 15.091, "b": 4.167, "c": 6.715, "beta": 111.73}, "sites": [["Y", "2a", 0, 0, 0], ["Y", "4i", 0.1347, 0, 0.5831], ["Al", "4i", 0.3296, 0, 0.0188], ["Ge", "4i", 0.2105, 0, 0.2273], ["Ge", "4i", 0.4975, 0, 0.6925]]}}, "notes_on_the_results": {"notes": ["The relaxed crystal is itself among the listed phases, one from Alexandria.", "No lower state came from starting with parallel spins."]}, "run_times": {"relaxation_and_ground_state": ["The learned potential PET-MAD, first guess at the structure, which DFT may not use (9 atoms): 16 s on 4 vCPUs (AMD EPYC).", "r²SCAN single point, 2 runs (9 atoms): 14 s (200 k-points, light settings) and 15 s (48 k-points, spin-polarised) on 4 vCPUs (AMD EPYC).", "r²SCAN single point, 3 runs (9 atoms): from 8 s (200 k-points, spin-polarised, light settings) to 12 s (480 k-points) on 16 vCPUs (AMD EPYC), summing to 30 s.", "r²SCAN relaxation (9 atoms, 200 k-points, 5 steps): 10 s on 16 vCPUs (AMD EPYC).", "r²SCAN single point with band energies (9 atoms, 240 k-points, bands at 314 k-points): 12 s on 16 vCPUs (AMD EPYC).", "Together these used 17 vCPU-minutes."]}}